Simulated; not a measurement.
{"formula": "Au2Sb", "space_group": "C2/m", "property": "Bader charges", "method": {"name": "r²SCAN, with Bader's analysis of the density", "program": "our DFT code", "known_error": "In our tests on over 100 crystals, our DFT code's and VASP's mean charges of an element differed by 0.01 e in the median, and by about 0.3 e at most, in perchlorates, where our DFT code's match a calculation with all the electrons."}, "notes": ["A Bader charge is not an oxidation state: in a salt it's usually smaller, and in an alloy it also counts how the atoms share the space.", "Our own script averages the atoms' charges, and gives any maximum of the density on a bond between two like atoms of a non-metal or metalloid to those atoms.", "Electrons between the atoms, as in an electride, count as an atom's unless the density has a maximum there.", "The values leave out spin–orbit coupling."], "values": {"mean_charges_e": {"Au": -0.32, "Sb": 0.63}, "mean_basin_volumes_Å3": {"Au": 21.8, "Sb": 22.2}}, "structure": {"cell": {"a": 11.692, "b": 3.853, "c": 6.251, "beta": 111.03}, "sites": [["Au", "4i", 0.0832, 0, 0.3527], ["Au", "4i", 0.3958, 0, 0.2802], ["Sb", "4i", 0.3047, 0, 0.814]], "relaxed_in": "r²SCAN", "starting_structure": "a calculated one from the Alexandria database"}, "ground_state": {"method": "r²SCAN", "program": "our DFT code", "energy_above_hull_meV_per_atom": 49, "magnetic_order": "none"}, "notes_on_the_results": {"notes": ["The remaining notes are on the crystal's structure and ground state.", "Another structure of this formula, one from Alexandria in space group Pnma, lies 9 meV per atom below the crystal."]}, "run_times": {"this_property": ["Our DFT code, r²SCAN single point with Bader charges (6 atoms, 784 k-points): 35 s on 4 vCPUs (AMD EPYC)."]}}